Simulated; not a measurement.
{"formula": "Rb3MgH5", "space_group": "I4/mcm", "property": "Seebeck coefficient against doping and temperature", "of": {"carriers": "holes"}, "method": {"name": "Boltzmann equation at a constant relaxation time, on r²SCAN's bands with spin–orbit coupling", "program": "The DFT code and BoltzTraP2 26.3.1", "known_error": "In our only tests with gaps over 1 eV in r²SCAN, on three oxides and TiCoSb, whose gaps reach 2.2 eV, it fell short of all 14 measured coefficients, typically by a third."}, "notes": ["BoltzTraP2 interpolated the bands from 112 k-points that symmetry leaves distinct, and misses further points near the edges by about 3 meV.", "Each mass is that of one parabolic band with as many holes and the same conductivity or Seebeck coefficient.", "The values without an axis are for grains of all orientations side by side.", "While one sign of carrier conducts, the coefficient depends on how the relaxation time changes with energy, and not on its length. The second set of values has scattering in proportion to the density of states, which in doped crystals missed measurements by more, nearly always falling short, and sometimes had the wrong sign.", "The highest power factor is sought among the dopings of 10¹⁷ to 10²¹ per cm³ that give the coefficient the carriers' own sign, and leave the Fermi level within 0.5 eV of the gap.", "Doping only moves the Fermi level in the static crystal's bands, which is crude at 10²¹ per cm³. Phonon drag and polarons are left out, and whether the crystal can be so doped or so heated isn't calculated.", "The remaining notes are on the crystal's structure and ground state.", "The gap in r²SCAN is typically 20 to 30% too narrow, by our tests."], "values": {"net_doping_per_cm3": [1e+18, 1e+19, 1e+20, 1e+21], "seebeck_coefficient_microvolt_per_K": {"300 K": [528, 332, 152, 46], "600 K": [624, 427, 235, 80], "900 K": [678, 480, 285, 108]}, "seebeck_coefficient_with_scattering_by_density_of_states_microvolt_per_K": {"300 K": [469, 274, 102, 1], "600 K": [559, 362, 171, 17], "900 K": [613, 415, 220, 46]}, "seebeck_coefficient_by_axis_microvolt_per_K": {"a": {"300 K": [528, 332, 152, 44], "600 K": [623, 425, 234, 76], "900 K": [675, 477, 281, 102]}, "c": {"300 K": [529, 332, 152, 50], "600 K": [627, 429, 238, 87], "900 K": [684, 486, 291, 117]}}, "conductivity_over_relaxation_time_1e18_per_ohm_m_s": {"300 K": [0.02, 0.19, 1.8, 13], "600 K": [0.016, 0.16, 1.6, 11], "900 K": [0.013, 0.13, 1.2, 9.1]}, "conductivity_over_relaxation_time_by_axis_1e18_per_ohm_m_s": {"a": {"300 K": [0.018, 0.18, 1.7, 12], "600 K": [0.015, 0.15, 1.5, 10], "900 K": [0.012, 0.12, 1.1, 8.3]}, "c": {"300 K": [0.022, 0.22, 2.0, 14], "600 K": [0.018, 0.18, 1.7, 13], "900 K": [0.015, 0.15, 1.4, 11]}}, "fermi_level_below_the_valence_band_top_eV": {"300 K": [-0.09, -0.03, 0.04, 0.21], "600 K": [-0.25, -0.13, 0.0, 0.19], "900 K": [-0.44, -0.26, -0.07, 0.16]}, "conductivity_mass_in_electron_masses": {"300 K": [1.4, 1.4, 1.5, 2.2], "600 K": [1.7, 1.7, 1.8, 2.6], "900 K": [2.2, 2.2, 2.3, 3.1]}, "seebeck_mass_in_electron_masses": {"300 K": [1.3, 1.3, 1.3, 1.5], "600 K": [1.4, 1.4, 1.4, 1.4], "900 K": [1.4, 1.4, 1.4, 1.3]}, "highest_power_factor_over_relaxation_time_1e10_W_per_m_K2_s": {"300 K": 4.3, "600 K": 10, "900 K": 14}, "doping_at_that_power_factor_per_cm3": {"300 K": 1e+20, "600 K": 3e+20, "900 K": 4e+20}, "seebeck_coefficient_at_that_power_factor_microvolt_per_K": {"300 K": 139, "600 K": 156, "900 K": 175}, "gap_of_these_bands_eV": 3.46}, "structure": {"cell": {"a": 7.885, "c": 12.296}, "sites": [["Rb", "4a", 0, 0, 0.25], ["Rb", "8h", 0.1794, 0.6794, 0], ["Mg", "4b", 0, 0.5, 0.25], ["H", "4c", 0, 0, 0], ["H", "16l", 0.1308, 0.6308, 0.3418]], "relaxed_in": "r²SCAN", "starting_structure": "a calculated one from the Materials Project"}, "ground_state": {"method": "r²SCAN", "program": "dft", "energy_above_hull_meV_per_atom": 15, "magnetic_order": "none"}, "notes_on_the_results": {"notes": ["The bands have a gap of 3.46 eV, against a gap of 3.46 eV without spin–orbit coupling.", "Within 0.3 eV of their top, the valence bands have maxima at Γ (one valley)."]}, "run_times": {"this_property": ["r²SCAN+SOC single point with band energies, 3 runs (18 atoms, 3×3×3 k-mesh): from 10 s (bands at 18 k-points) to 25 s (bands at 71 k-points) on 16 vCPUs (AMD EPYC), summing to 52 s.", "BoltzTraP2, band interpolation and Boltzmann transport (18 atoms, 7 bands, 112 irreducible k-points): 4 s on 4 vCPUs (AMD EPYC).", "BoltzTraP2, band interpolation and search for valleys (18 atoms, 7 bands, 112 irreducible k-points): 2 s on 4 vCPUs (AMD EPYC).", "Together these used 14 vCPU-minutes."]}}